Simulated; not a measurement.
{"formula": "AgGa(SO4)2", "space_group": "C2/m", "property": "infrared spectrum", "method": {"name": "r²SCAN, from the harmonic vibrations at Γ and the Born charges", "program": "dft", "known_error": "In our tests of r²SCAN on 200 measured infrared and Raman lines of 41 crystals, half of the frequencies were within 1.6% and nine in ten within 7%, soft ones worst, but no intensity was compared with a measurement."}, "notes": ["By symmetry, the optical modes are 9Ag + 6Bg, seen in Raman spectra alone; and 7Au + 11Bu, seen in infrared spectra alone.", "Only a few kinds of bond are examined in naming a mode's motion, so it may also stretch others.", "The lines are at their harmonic, transverse frequencies. Stability away from Γ wasn't calculated. Intensities are areas, averaged over directions and for a mole of the formula as it's written. A relative one has the largest as 100, and is null where symmetry forbids the line. Brackets give the direction of the field that is absorbed. Only the main shares of the kinetic energy are given.", "The remaining notes are on the crystal's structure and ground state.", "r²SCAN puts Cu's and Ag's filled d levels too high, so such a compound's gap is typically 0.8 to 1.5 eV too narrow, and can close."], "structure": {"cell": {"a": 7.945, "b": 5.131, "c": 7.265, "beta": 91.77}, "sites": [["Ag", "2a", 0, 0, 0], ["Ga", "2c", 0, 0, 0.5], ["S", "4i", 0.3608, 0, 0.7129], ["O", "4i", 0.2386, 0, 0.5553], ["O", "4i", 0.2874, 0, 0.8919], ["O", "8j", 0.0291, 0.2645, 0.3056]], "relaxed_in": "r²SCAN", "starting_structure": "a calculated one from the Materials Project"}, "values": {"infrared_active_lines": 18, "strongest_line_cm-1": 1011, "its_intensity_km_per_mol": 2489, "total_intensity_km_per_mol": 8059, "highest_polar_longitudinal_frequency_cm-1": 1294, "lines": [{"frequency_cm-1": 45, "symmetry": "Au (∥ b)", "relative_intensity": 0, "raman_active": false, "kinetic_energy": "Ag 68%, O 17%"}, {"frequency_cm-1": 64, "symmetry": "Bg", "relative_intensity": null, "raman_active": true, "kinetic_energy": "O 100%", "motion": "turns SO₄ groups"}, {"frequency_cm-1": 74, "symmetry": "Bu (⊥ b)", "relative_intensity": 0, "raman_active": false, "kinetic_energy": "Ag 69%"}, {"frequency_cm-1": 109, "symmetry": "Bu (⊥ b)", "relative_intensity": 3, "raman_active": false, "kinetic_energy": "Ag 61%, O 27%"}, {"frequency_cm-1": 110, "symmetry": "Au (∥ b)", "relative_intensity": 0, "raman_active": false, "kinetic_energy": "O 92%", "motion": "turns SO₄ groups"}, {"frequency_cm-1": 151, "symmetry": "Ag", "relative_intensity": null, "raman_active": true, "kinetic_energy": "O 79%, S 21%", "motion": "shifts SO₄ groups"}, {"frequency_cm-1": 175, "symmetry": "Ag", "relative_intensity": null, "raman_active": true, "kinetic_energy": "O 69%, S 31%", "motion": "shifts SO₄ groups"}, {"frequency_cm-1": 179, "symmetry": "Bg", "relative_intensity": null, "raman_active": true, "kinetic_energy": "O 74%, S 26%", "motion": "shifts SO₄ groups"}, {"frequency_cm-1": 190, "symmetry": "Au (∥ b)", "relative_intensity": 14, "raman_active": false, "kinetic_energy": "O 65%, Ga 33%"}, {"frequency_cm-1": 197, "symmetry": "Bu (⊥ b)", "relative_intensity": 2, "raman_active": false, "kinetic_energy": "O 64%, Ga 22%", "motion": "turns SO₄ groups"}, {"frequency_cm-1": 246, "symmetry": "Bu (⊥ b)", "relative_intensity": 14, "raman_active": false, "kinetic_energy": "Ga 68%, O 24%"}, {"frequency_cm-1": 258, "symmetry": "Au (∥ b)", "relative_intensity": 9, "raman_active": false, "kinetic_energy": "O 69%, Ga 29%"}, {"frequency_cm-1": 260, "symmetry": "Bg", "relative_intensity": null, "raman_active": true, "kinetic_energy": "O 98%", "motion": "turns SO₄ groups"}, {"frequency_cm-1": 333, "symmetry": "Ag", "relative_intensity": null, "raman_active": true, "kinetic_energy": "O 84%, S 16%", "motion": "turns SO₄ groups"}, {"frequency_cm-1": 351, "symmetry": "Bu (⊥ b)", "relative_intensity": 9, "raman_active": false, "kinetic_energy": "Ga 50%, O 44%", "motion": "stretches Ga–O"}, {"frequency_cm-1": 441, "symmetry": "Ag", "relative_intensity": null, "raman_active": true, "kinetic_energy": "O 99%", "motion": "bends SO₄ groups"}, {"frequency_cm-1": 444, "symmetry": "Bu (⊥ b)", "relative_intensity": 1, "raman_active": false, "kinetic_energy": "O 97%", "motion": "bends SO₄ groups"}, {"frequency_cm-1": 484, "symmetry": "Au (∥ b)", "relative_intensity": 0, "raman_active": false, "kinetic_energy": "O 99%", "motion": "bends SO₄ groups"}, {"frequency_cm-1": 485, "symmetry": "Bg", "relative_intensity": null, "raman_active": true, "kinetic_energy": "O 100%", "motion": "bends SO₄ groups"}, {"frequency_cm-1": 581, "symmetry": "Bu (⊥ b)", "relative_intensity": 7, "raman_active": false, "kinetic_energy": "O 74%, S 26%", "motion": "bends SO₄ groups"}, {"frequency_cm-1": 589, "symmetry": "Ag", "relative_intensity": null, "raman_active": true, "kinetic_energy": "O 75%, S 25%", "motion": "bends SO₄ groups"}, {"frequency_cm-1": 590, "symmetry": "Bg", "relative_intensity": null, "raman_active": true, "kinetic_energy": "O 71%, S 29%", "motion": "bends SO₄ groups"}, {"frequency_cm-1": 593, "symmetry": "Au (∥ b)", "relative_intensity": 2, "raman_active": false, "kinetic_energy": "O 67%, S 30%", "motion": "bends SO₄ groups"}, {"frequency_cm-1": 672, "symmetry": "Bu (⊥ b)", "relative_intensity": 10, "raman_active": false, "kinetic_energy": "O 70%, S 27%", "motion": "bends SO₄ groups"}, {"frequency_cm-1": 674, "symmetry": "Ag", "relative_intensity": null, "raman_active": true, "kinetic_energy": "O 81%, S 19%", "motion": "bends SO₄ groups"}, {"frequency_cm-1": 970, "symmetry": "Bg", "relative_intensity": null, "raman_active": true, "kinetic_energy": "O 57%, S 43%", "motion": "stretches S–O antisymmetrically"}, {"frequency_cm-1": 1002, "symmetry": "Bu (⊥ b)", "relative_intensity": 20, "raman_active": false, "kinetic_energy": "O 90%", "motion": "stretches S–O"}, {"frequency_cm-1": 1009, "symmetry": "Ag", "relative_intensity": null, "raman_active": true, "kinetic_energy": "O 81%, S 19%", "motion": "stretches S–O"}, {"frequency_cm-1": 1011, "symmetry": "Au (∥ b)", "relative_intensity": 100, "raman_active": false, "kinetic_energy": "O 56%, S 44%", "motion": "stretches S–O antisymmetrically"}, {"frequency_cm-1": 1071, "symmetry": "Ag", "relative_intensity": null, "raman_active": true, "kinetic_energy": "O 76%, S 24%", "motion": "stretches S–O"}, {"frequency_cm-1": 1090, "symmetry": "Bu (⊥ b)", "relative_intensity": 71, "raman_active": false, "kinetic_energy": "O 69%, S 31%", "motion": "stretches S–O antisymmetrically"}, {"frequency_cm-1": 1219, "symmetry": "Bu (⊥ b)", "relative_intensity": 58, "raman_active": false, "kinetic_energy": "O 59%, S 41%", "motion": "stretches S–O antisymmetrically"}, {"frequency_cm-1": 1283, "symmetry": "Ag", "relative_intensity": null, "raman_active": true, "kinetic_energy": "O 56%, S 44%", "motion": "stretches S–O antisymmetrically"}]}, "ground_state": {"method": "r²SCAN", "program": "dft", "energy_above_hull_meV_per_atom": 0, "magnetic_order": "none"}, "notes_on_the_results": {"notes": ["The Born charges, as means over directions and each element's atoms, are 1.44 for Ag, 3.60 for Ga, 3.84 for S and −1.59 for O. A line's dipole needn't follow from the mean Born charges, since their principal values run from −3.01 to −0.90 for O."]}, "run_times": {"this_property": ["r²SCAN DFPT Γ-point phonons, permittivity and Born charges with their ground state (12 atoms, 60 k-points, further k-points of its own for the field's response): 28 s on 16 vCPUs (AMD EPYC)."]}}